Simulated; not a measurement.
{"material": "amorphous ZrO₂", "defect": "interstitial B", "method": "These results are calculated by density functional theory, in the hybrid HSE06 unless a key names another functional. The film is modelled by 6 periodic cells, with no surface, which were chosen from 12 for a low energy and a wide gap. First the learned potential PET-MAD-S 1.6 quenched them from the melt at about 70 K/ps, with springs to keep hot anions from pairing. r²SCAN then aged each by keeping whichever of over 100 local disturbances lowered it, and r²SCAN+rVV10 relaxed it to zero stress. Plain r²SCAN then relaxed its atoms once more. Each site is a random hollow of a cell. The film only relaxes about the defect, and isn't melted or annealed with it, so an impurity that was there during growth may be bonded otherwise. The search can move the defect by a bond or more, and to another place at each charge. Our plane-wave PAW DFT code relaxed each charge at fixed volume and spin, first in r²SCAN (500 eV) from distorted starts and from the neighbouring charges' structures, and then in HSE06 (450 eV) from the best of those, at Γ. Spin–orbit coupling and zero-point motion are left out. Charged cells have Kumagai and Oba's correction, and vertical levels that of Gake et al., both in our own code, with the film's dielectric constants from perturbation theory in r²SCAN, at Γ in one to three of its cells.", "known_error": "In our tests, mostly on vacancies, H and main-group guests in oxides and nitrides, a site's thermodynamic level in HSE06 moved by 0.05 eV in VASP at the same structures (root mean square), by 0.2 in a cell four times as large, and by 0.2 with 60% more starts, which moved a mean of six sites by 0.1. Most hardly moved, and a few by 1 eV or more. Those starts moved HSE06's vertical levels by 0.4 eV, and formation energies in both HSE06 and r²SCAN by 0.2, apart from two sites in Si₃N₄. Where we compared them, HSE06's gaps of such cells lay from about 1.5 eV under measured ones (SiO₂ and AlN) to about 1 over (Nb₂O₅), so whether a level near an edge is in a real film's gap isn't settled.", "check_against_measurements": "In HSE06, eleven vertical levels in amorphous oxides were 0.9 eV from measured absorption, photoemission and detrapping energies (root mean square), which misses our bar of 0.6, though an absorption also has the attraction that these leave out. The error in a change was 1.2 eV, against 2.1 for predicting none. HSE06's thermodynamic levels in two silicate glasses failed against redox potentials in melts: under 80% of pairs were in order, and changes were worse than predicting none. A melt compensates each charge and these cells don't, and the errors follow the defect's charge, by about 1 eV for each unit.", "definitions": "A level is the Fermi level at which two relaxed charges are equal in energy, whatever barrier lies between them. A vertical level keeps the atoms of its first charge, and has no attraction between electron and hole. Each method's edges are its own highest filled and lowest empty levels of the same cell with nothing added. They can be tail states, and they and the film's own traps can lie on the miscoordinated atoms that a fast quench leaves. U is the level at which a charge gains an electron less that at which it loses one. It is given only at sites where every carrier is on or beside the defect, and the spin on the B changes in both steps with no bond between anions made or broken, so its mean needn't be the difference of the mean levels. A carrier counts as spread if under about half of it lies in a sphere of 15 atoms' volume. So small a cell can't hold a shallow, hydrogen-like state. A state with no unpaired electron is spin-restricted. Each method has its own state of each charge, which is the lowest that it found, except that one with a spread carrier has to be 0.7 eV lower to count, and one with a carrier trapped elsewhere 0.5 eV. Charges that weren't tried can be lower, as the film itself can trap further carriers. A bond is any contact within 0.45 Å of the covalent radii's sum that no third atom bridges at over 80°. Formation energies have the Fermi level at the method's own valence edge, and exchange atoms with α-rhombohedral B. They leave out what the glass itself gained, where undoing the defect shows a gain. If the B held all the change, its formal valence would be the charge. An atom's spin or share is that in its Voronoi cell.", "charges_tried": ["+3", "+2", "+1"], "site": "1 of 6", "place_angstrom": [0.3, 8.3, 9.86], "the_host_cells_atoms_by_number_of_bonds_in_r2scan": {"O": {"2": 1, "3": 48, "4": 23}, "Zr": {"5": 1, "6": 12, "7": 23}}, "structure_before_relaxing_made_from_the_r2scan_host": {"lattice_angstrom": [[10.781, -0.243, 0.271], [-0.239, 11.402, 0.036], [0.272, 0.034, 10.858]], "positions_angstrom": {"O1": [11.08, 0.84, 10.55], "O2": [0.97, 1.37, 7.25], "O3": [10.12, 6.13, 8.56], "O4": [5.57, 4.63, 1.1], "O5": [1.54, 9.35, 1.35], "O6": [9.0, 8.12, 9.72], "O7": [5.75, 11.24, 7.45], "O8": [2.54, 5.81, 5.42], "O9": [9.94, 6.13, 0.72], "O10": [10.01, 3.56, 1.99], "O11": [0.52, 10.02, 9.43], "O12": [8.1, 4.27, 5.64], "O13": [11.04, 8.69, 3.85], "O14": [5.45, 4.95, 3.89], "O15": [10.36, 9.97, 7.36], "O16": [4.99, 7.62, 0.93], "O17": [-0.52, 7.84, 6.15], "O18": [5.62, 1.86, 1.36], "O19": [8.41, 4.07, 10.84], "O20": [6.07, 11.73, 3.92], "O21": [2.15, 5.17, 8.2], "O22": [10.06, 2.67, 4.63], "O23": [7.68, 6.67, 6.72], "O24": [0.89, 3.88, 10.21], "O25": [4.41, 1.62, 6.08], "O26": [2.54, 5.73, 0.32], "O27": [3.29, 10.88, 4.7], "O28": [9.12, -0.2, 4.6], "O29": [1.23, 0.35, 2.14], "O30": [2.76, -0.11, 10.47], "O31": [3.28, 3.02, 0.6], "O32": [5.83, 7.79, 3.59], "O33": [5.27, 1.02, 9.83], "O34": [-0.43, 5.56, 4.37], "O35": [0.93, 6.89, 2.11], "O36": [8.14, 5.87, 2.97], "O37": [4.39, 6.22, 8.71], "O38": [1.71, 8.08, 8.19], "O39": [9.53, 9.22, 1.45], "O40": [6.79, 6.54, 9.44], "O41": [3.18, 8.34, 5.77], "O42": [7.19, 1.91, 5.92], "O43": [7.02, 2.24, 8.62], "O44": [8.09, 4.61, 8.17], "O45": [1.83, 4.36, 2.76], "O46": [7.95, 9.43, 6.35], "O47": [5.34, 3.95, 9.29], "O48": [3.11, 2.7, 8.68], "O49": [8.62, 0.52, 7.54], "O50": [9.14, 12.41, 2.06], "O51": [3.34, 8.42, 10.37], "O52": [5.46, 3.86, 6.73], "O53": [7.6, 7.27, 0.99], "O54": [1.35, 13.51, 4.16], "O55": [4.26, 8.84, 8.1], "O56": [7.71, 1.47, 0.09], "O57": [8.6, 8.17, 4.15], "O58": [2.2, 3.26, 6.22], "O59": [4.01, -0.4, 2.04], "O60": [6.9, -1.09, 1.78], "O61": [2.76, 11.06, 7.49], "O62": [4.19, 2.66, 3.62], "O63": [8.66, 10.75, 9.94], "O64": [9.89, 2.33, 8.91], "O65": [3.8, 6.16, 2.57], "O66": [6.35, 9.64, 9.93], "O67": [5.17, 6.74, 6.21], "O68": [7.3, 2.79, 3.3], "O69": [0.91, -0.24, 4.74], "O70": [3.38, 8.62, 3.16], "O71": [10.54, 3.9, 6.92], "O72": [5.75, 9.67, 5.21], "Zr73": [6.19, 6.28, 2.16], "Zr74": [4.95, 2.17, 7.93], "Zr75": [7.76, 9.18, 0.33], "Zr76": [7.16, 0.15, 9.12], "Zr77": [3.02, 6.83, 7.28], "Zr78": [8.75, 6.02, 10.06], "Zr79": [9.77, 7.43, 2.54], "Zr80": [0.27, 10.77, 0.55], "Zr81": [10.62, 0.96, 3.77], "Zr82": [2.57, 9.82, 9.11], "Zr83": [2.13, -1.22, 3.24], "Zr84": [5.73, 3.05, 4.8], "Zr85": [5.13, 9.99, 3.16], "Zr86": [10.4, 0.12, 8.64], "Zr87": [6.22, 5.5, 7.68], "Zr88": [3.86, 4.08, 2.33], "Zr89": [1.07, 3.33, 8.03], "Zr90": [9.64, 2.4, 0.26], "Zr91": [5.27, 7.92, 9.79], "Zr92": [7.38, -0.11, 5.74], "Zr93": [3.96, 6.89, 4.46], "Zr94": [7.01, 7.96, 5.35], "Zr95": [8.51, 2.8, 7.26], "Zr96": [2.76, 7.63, 1.37], "Zr97": [10.51, 8.19, 8.39], "Zr98": [3.4, 4.5, 9.7], "Zr99": [1.14, 4.1, 4.72], "Zr100": [0.68, 5.1, 1.08], "Zr101": [4.07, 1.07, 11.47], "Zr102": [4.12, 10.05, 6.43], "Zr103": [8.82, 4.11, 3.72], "Zr104": [6.63, 3.13, 10.69], "Zr105": [2.4, 1.22, 5.74], "Zr106": [7.3, 1.0, 2.21], "Zr107": [9.49, 5.68, 6.56], "Zr108": [9.9, 9.42, 5.4], "B109": [0.3, 8.3, 9.86]}}, "gap_in_hse06_ev": 5.28, "gap_in_r2scan_ev": 4.11, "levels": [{"charges": "+3/+2", "above_valence_edge_in_hse06_ev": 4.21, "below_conduction_edge_in_hse06_ev": 1.07, "above_valence_edge_in_r2scan_ev": 3.32}, {"charges": "+2/+1", "above_valence_edge_in_hse06_ev": 3.94, "below_conduction_edge_in_hse06_ev": 1.34, "above_valence_edge_in_r2scan_ev": 3.16}, {"charges": "+3/+1", "above_valence_edge_in_hse06_ev": 4.07, "below_conduction_edge_in_hse06_ev": 1.21, "above_valence_edge_in_r2scan_ev": 3.24}], "vertical_levels": [{"from_charge": "+2", "to_charge": "+3", "above_valence_edge_in_hse06_ev": 2.17, "below_conduction_edge_in_hse06_ev": 3.11}, {"from_charge": "+1", "to_charge": "+2", "above_valence_edge_in_hse06_ev": 2.38, "below_conduction_edge_in_hse06_ev": 2.9}], "u_by_charge_in_hse06_ev": {"+2": -0.26}, "states_in_hse06": [{"charge": "+3", "unpaired_electrons": 0, "lowest_of_the_charges_tried_at_fermi_levels": "below 4.07 eV", "formation_energy_in_r2scan_ev": -8.07, "correction_included_in_hse06_ev": 0.91, "bonds_of_the_added_B": "O at 1.35, O at 1.35, O at 1.38 Å", "unpaired_electrons_tried_in_either_method": [0], "starts": {"HSE06": 1, "r²SCAN": 12}, "largest_force_ev_per_angstrom": 0.014, "relaxed_positions_of_atoms_that_moved_over_0.15_angstrom": {"O4": [5.45, 4.52, 1.07], "O5": [1.32, 9.25, 1.5], "O6": [9.06, 8.01, 9.81], "O7": [5.85, 11.09, 7.4], "O9": [9.77, 6.24, 1.28], "O13": [11.42, 8.7, 4.2], "O14": [5.38, 4.81, 3.83], "O23": [7.58, 6.58, 6.44], "O35": [1.16, 6.83, 2.2], "O36": [7.94, 5.62, 2.75], "O39": [9.54, 9.36, 1.41], "O40": [6.77, 6.68, 9.2], "O51": [3.36, 8.58, 10.44], "O53": [7.55, 6.96, 0.93], "O57": [8.87, 8.18, 4.0], "O62": [4.24, 2.5, 3.59], "O67": [4.97, 6.64, 6.23], "Zr73": [5.9, 6.16, 2.15], "Zr78": [8.55, 5.94, 9.73], "Zr79": [10.48, 7.95, 2.64], "Zr80": [0.27, 10.93, 0.54], "Zr83": [2.31, -1.09, 3.3], "Zr87": [6.11, 5.53, 7.55], "Zr88": [3.82, 3.94, 2.39], "Zr94": [7.23, 7.99, 5.12], "Zr100": [0.74, 5.07, 1.25], "Zr103": [8.85, 3.97, 3.78], "Zr108": [10.04, 9.5, 5.51], "B109": [-2.04, 6.49, 12.24]}}, {"charge": "+2", "unpaired_electrons": 1, "carriers": "on or beside the defect", "formation_energy_in_r2scan_ev": -4.75, "correction_included_in_hse06_ev": 0.44, "bonds_of_the_added_B": "O at 1.41, O at 1.42, O at 1.45, Zr at 2.54 Å", "atoms_with_most_spin": [{"atom": "B109", "spin": 0.41}, {"atom": "Zr79", "spin": 0.28, "from_the_added_atom_angstrom": 2.5, "bonds": "O at 2.00, O at 2.01, O at 2.08, O at 2.15, O at 2.20, B at 2.54 Å"}], "unpaired_electrons_tried_in_either_method": [1], "starts": {"HSE06": 1, "r²SCAN": 30}, "largest_force_ev_per_angstrom": 0.018, "relaxed_positions_of_atoms_that_moved_over_0.15_angstrom": {"O5": [1.33, 9.27, 1.5], "O9": [9.68, 6.0, 0.8], "O13": [11.38, 8.7, 4.22], "O23": [7.6, 6.61, 6.51], "O36": [8.02, 5.61, 2.66], "O39": [9.53, 9.43, 1.41], "O40": [6.78, 6.63, 9.3], "O53": [7.57, 7.09, 0.98], "O57": [8.81, 8.27, 4.09], "O67": [5.02, 6.67, 6.25], "Zr73": [5.98, 6.18, 2.14], "Zr78": [8.63, 5.93, 9.84], "Zr79": [10.38, 7.99, 2.64], "Zr80": [0.3, 10.92, 0.53], "Zr83": [2.28, -1.11, 3.31], "Zr94": [7.19, 8.01, 5.2], "Zr108": [10.0, 9.52, 5.52], "B109": [-1.86, 6.69, 12.26]}}, {"charge": "+1", "unpaired_electrons": 0, "carriers": "on or beside the defect", "lowest_of_the_charges_tried_at_fermi_levels": "above 4.07 eV", "formation_energy_in_r2scan_ev": -1.59, "correction_included_in_hse06_ev": 0.14, "bonds_of_the_added_B": "O at 1.45, O at 1.48, O at 1.48, Zr at 2.36 Å", "other_minima": [{"uncorrected_energy_over_this_in_hse06_ev": 0.24, "unpaired_electrons": 0}], "unpaired_electrons_tried_in_either_method": [0, 2], "starts": {"HSE06": 2, "r²SCAN": 42}, "largest_force_ev_per_angstrom": 0.011, "relaxed_positions_of_atoms_that_moved_over_0.15_angstrom": {"O4": [5.42, 4.51, 1.07], "O5": [1.35, 9.28, 1.44], "O6": [9.1, 8.02, 9.84], "O9": [9.72, 6.2, 0.95], "O13": [11.33, 8.72, 4.13], "O16": [4.93, 7.49, 0.87], "O23": [7.57, 6.58, 6.42], "O36": [8.0, 5.85, 2.72], "O39": [9.6, 9.61, 1.42], "O40": [6.8, 6.69, 9.15], "O53": [7.38, 6.86, 0.72], "O57": [8.84, 8.3, 4.08], "O67": [4.97, 6.63, 6.22], "Zr73": [5.93, 6.14, 2.14], "Zr75": [7.89, 9.07, 0.44], "Zr78": [8.59, 5.93, 9.82], "Zr79": [10.31, 7.96, 2.49], "Zr80": [0.36, 10.97, 0.51], "Zr83": [2.25, -1.13, 3.29], "Zr87": [6.12, 5.53, 7.55], "Zr94": [7.22, 8.01, 5.13], "Zr108": [10.01, 9.5, 5.48], "B109": [-2.0, 6.99, 12.21]}}]}